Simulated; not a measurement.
{"formula": "YAg6Sn6", "space_group": "Immm", "property": "optical response and colour of a metal", "method": {"name": "r²SCAN", "program": "dft", "known_error": "In our tests on 21 metals, its reflectance near 633 nm missed the measured one by 4 percentage points in the median, but by 19 to 28 in copper, TiN and AuAl₂, and in an earlier test by 38 in VN."}, "notes": ["The spectrum is that of independent particles, without local fields or spin–orbit coupling. The free electrons' damping isn't calculated, but taken as 0.1 eV. The transitions between bands are smeared by 0.1 eV, and their lifetimes, which would smooth peaks and dips, are left out.", "A reflectance is a flat surface's at normal incidence, and the colour is that of its mirror reflection in daylight. They and ε are means over polarisations. The film is free-standing and has that mean ε, and the sunlight is AM1.5G. The sphere is far smaller than the wavelength, and a value for a range is a mean over photon energy.", "r²SCAN puts the filled d bands of Ag too high, so any transitions from them begin too low, in a true metal by some tenths of an eV.", "The lowest plasmon is taken as the first energy at which ε₁ rises through zero with an ε₂ under 2, or under 5 if that zero is sharp. The strongest peak of energy loss can lie far higher. Over 8 eV ε₁ often grazes zero, so the plasmon can be many eV wide, and another zero could have counted. Its energy hasn't been tested against measurement.", "The remaining notes are on the crystal's structure and ground state.", "r²SCAN puts grey tin, the reference for Sn, about 0.1 eV per atom too far below white tin, the metal (against the real difference in Mehl et al., arXiv:2010.07168). So a metal's formation energy can be about 0.1 eV too high for each Sn atom, as our fit to measured intermetallics also finds, with a wide scatter. That changes its energy above the hull only where elemental Sn is a competing phase."], "structure": {"cell": {"a": 5.927, "b": 9.487, "c": 10.199}, "sites": [["Y", "2a", 0, 0, 0], ["Ag", "4h", 0, 0.2365, 0.5], ["Ag", "8k", 0.25, 0.25, 0.25], ["Sn", "4g", 0, 0.3456, 0], ["Sn", "4i", 0, 0, 0.3216], ["Sn", "4j", 0.5, 0, 0.154]], "relaxed_in": "r²SCAN", "starting_structure": "a calculated one from the Alexandria database"}, "values": {"unscreened_plasma_energy_of_free_electrons_eV": 4.62, "least_unscreened_plasma_energy_over_polarisations_eV": 3.85, "polarisation_of_plasmon_and_onset": "along a", "lowest_plasmon_eV": 11.83, "interband_onset_eV": null, "reflectance_percent": {"450 nm": 65, "550 nm": 68, "633 nm": 69, "650 nm": 70}, "permittivity_at_633_nm": {"ε1": -14, "ε2": 26}, "interband_ε2": {"0.5 eV": 111, "0.75 eV": 67, "1 eV": 47, "1.25 eV": 40, "1.5 eV": 35, "2 eV": 25, "3 eV": 13, "5 eV": 4.1}, "plasmonic_quality_−ε1/ε2_at_633_nm": 0.54, "colour_CIELAB": {"L*": 86, "a*": 0, "b*": 2, "C*": 2}, "sunlight_absorbed_by_an_opaque_piece_percent": 29, "daylight_through_a_10_nm_film_percent": 18, "width_of_hyperbolic_range_eV": 0.0, "absorption_of_a_small_sphere_in_water_um2_per_um3": {"400 to 700 nm": 13, "700 to 1350 nm": 3.3}, "mean_interband_ε2_from_800_to_2500_nm": 55}, "ground_state": {"method": "r²SCAN", "program": "dft", "energy_above_hull_meV_per_atom": 104, "magnetic_order": "none"}, "notes_on_the_results": {"notes": ["The free electrons' plasma energy is 4.62 eV (5.2 along a, 3.8 along b and 4.7 along c). The plasmon is given for light polarised along a, where the crystal conducts best. With the transitions between bands, the lowest plasmon lies at 11.83 eV, where that polarisation's ε₁ rises through zero and ε₂, with the free electrons' part, is 0.92.", "For light polarised along a, the ε₂ of the transitions between bands is already over 1 at 0.3 eV, the lowest energy that is looked at, so no onset is given. A clear window, in which it stays under 1 just above the plasmon, is looked for only where the plasmon lies under 5 eV.", "At 633 nm, depending on the polarisation, it reflects 70% along a, 68% along b and 71% along c, a contrast of 3 points.", "The absorption of a small sphere of it in water has no strong, clear peak between 0.5 and 5 eV, but rises to 127 μm² per μm³ by 5 eV. The sphere's plasmon needs ε₁ near −3.5 and a small ε₂."]}, "run_times": {"this_property": ["r²SCAN single point with independent-particle optics (13 atoms, 256 k-points, 128-point k-mesh for the optics, 192 bands, k·p interpolation between the k-points): 2.0 min on 4 vCPUs (AMD EPYC)."]}}